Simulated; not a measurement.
{"material": "amorphous SiO₂/largely crystalline HfO₂ with an oxide layer of Ca, at 3.6×10¹⁴ cations/cm²", "family": "thinner and thicker dipole layers between amorphous silica and largely crystalline hafnia", "design": {"dopant": "Ca", "codopant": null, "share": 50, "cations": 4}, "added_cations_1e14_per_cm2": {"Ca": 3.63}, "method": "Learned potentials made this structure. NEP89 quenched the two films, and PET-MAD relaxed them, and then, with every mass set to 25 u, melted the middle of the stack at 5000 K, held it at 3200 K for 4.5 ps, cooled it to 1400 K in 9 ps and then to 100 K, and relaxed it. r²SCAN at 500 eV (PAW, Γ point, dipole correction) then relaxed it for up to 12 steps, towards 0.12 eV/Å. Atoms tagged 0 stayed where the potentials put them, and those tagged 2 moved as one body. The undoped stacks' and crystalline oxides' values were calculated beforehand in the DFT code, with the same PAW files. A threshold shift is the vacuum step of a blank, which is the same stack with a layer of HfO₂, less this stack's. The blank's layer has as many cations as this one. What HSE06 adds to the blank is taken from a blank with eight. No cell was tested for whether bonds still join the silica to the hafnia.", "check_against_measurements": "At this dose the method failed its check. With La, Al and Y, mean shifts from the blank were 0.165 V off, where predicting no shift gives 0.166, though the three came out in the measured order. From the stack with no layer, which wasn't the check's zero, they were 0.05 V off. The measured values were interpolated or scaled from other doses, and the other elements and quantities are unchecked at this one. No measured shift was compared for Ca.", "limits": "There is no silicon channel, gate metal or fixed charge, and the layer was put at the interface by hand. The potentials have no explicit long-range electrostatics. PET-MAD's energies favour large dipoles more than r²SCAN's do, so it probably exaggerates differences between layers. The slab's free faces can set its gap. The melt's height is fixed by an assumed volume for each oxide, which the added thickness mostly repeats.", "note": "This is one small glass. Its step scatters from glass to glass by 0.6 to 1.2 V, depending on the layer, so only the mean of many is a prediction. A state's shares are as the DFT code divides it among the atoms, and another division would give other shares.", "zero_of_the_shifts": "The blank only adds HfO₂ to HfO₂, which should shift nothing, yet its vacuum step lies 0.21 ± 0.05 V from that of the stack with no layer, for an unknown cause. So the zero of these shifts is unsure by about that much, and those from the blank were mostly more negative than the measured ones.", "threshold_shift_of_all_cells_V": {"mean": -0.455, "standard_error": 0.08, "cells": 128, "mean_from_the_stack_with_no_layer": -0.241}, "r2SCAN": {"vacuum_step_hafnia_less_silica_eV": -0.8, "slab_gap_eV": 4.137, "highest_filled_state_shares": {"Si": 0.03, "O": 0.96, "Hf": 0.0, "Ca": 0.01}, "lowest_empty_state_shares": {"Si": 0.0, "O": 0.38, "Hf": 0.62, "Ca": 0.0}, "threshold_shift_V": -0.362, "largest_force_left_eV_per_angstrom": 0.053, "dopants": {"Ca": {"effective_coordination_number": 4.52, "oxygen_bond_angstrom": 2.309, "share_of_its_oxygens_on_Si": 0.69, "share_of_its_oxygens_on_Hf": 0.56}}, "Si_O_Si_bridges": 39, "oxygens_on_one_Si": 18, "O_O_bonds": 0}, "structure_from_the_learned_potentials": {"cell_angstrom": [10.5, 10.5, 28.0], "elements": "Si Si O O Si O O Si O Si Si Si O O O O Si Si O O O O Si O O O O O Si O Si O O O O O Si O Si O Si O O O O O O O O O Si O Si Si Si Si O Si O O O O O Si Si O O O O O O Si O Hf O Hf O O O O O O O O O Hf O Hf Hf O O O O O O Hf Hf O Hf Hf O O O O O O Hf Hf O Hf Hf Hf O O Hf O Hf O O Hf O Hf O O Hf Hf O Hf O O O O O O Hf O O O O Hf O Hf O O Ca Ca O O O Ca O Ca", "tags": "01100001000110100010110101011010010101101011100000010111000111101101010122212111112121121221121211112112222111212221222222221211222111221122111111111111", "positions_angstrom": [[4.136, 7.156, 6.448], [7.382, 9.718, 11.867], [7.716, 2.912, 11.327], [8.192, 3.64, 8.766], [0.783, 10.255, 6.1], [3.46, 0.611, 9.132], [5.888, 6.121, 8.667], [4.106, 6.158, 11.776], [10.328, 5.417, 8.045], [1.398, 2.364, 6.594], [1.23, 7.497, 6.019], [4.007, 8.248, 15.65], [8.002, 8.215, 11.418], [1.045, 3.868, 6.17], [2.881, 2.711, 10.447], [9.166, 0.664, 8.965], [3.33, 0.616, 7.525], [4.938, 7.411, 9.064], [5.003, 6.079, 13.079], [4.761, 0.127, 6.986], [5.733, 1.838, 12.682], [4.58, 5.141, 17.027], [5.347, 4.935, 7.645], [3.237, 0.555, 11.862], [4.253, 4.158, 8.554], [5.961, 9.355, 12.534], [7.31, 9.97, 7.201], [1.327, 6.37, 9.938], [9.006, 7.011, 10.999], [4.71, 5.647, 6.329], [8.596, 3.846, 10.303], [0.608, 2.029, 7.975], [0.932, 1.259, 5.465], [1.017, 0.9, 10.35], [3.703, 7.352, 8.007], [4.303, 4.627, 11.155], [5.804, 9.42, 7.27], [5.478, 2.491, 10.122], [10.136, 3.902, 15.334], [8.168, 1.87, 6.82], [10.423, 1.633, 9.381], [9.794, 10.191, 6.696], [8.327, 0.166, 12.738], [6.894, 0.342, 10.677], [2.53, 6.296, 12.193], [0.265, 6.257, 5.576], [1.03, 7.616, 7.649], [5.348, 8.243, 6.201], [2.071, 10.156, 7.118], [5.714, 8.797, 8.773], [7.937, 3.423, 7.193], [10.007, 2.93, 10.347], [8.584, 0.428, 7.444], [2.661, 1.047, 10.461], [4.238, 3.509, 9.993], [1.341, 7.12, 11.398], [6.418, 3.913, 7.016], [10.377, 4.962, 6.483], [2.784, 7.264, 5.591], [4.493, 7.22, 10.604], [10.299, 6.856, 11.988], [9.072, 3.394, 14.241], [10.131, 5.491, 15.961], [0.256, 6.779, 8.814], [6.477, 1.811, 11.216], [8.542, 5.395, 10.792], [2.973, 2.084, 6.895], [9.481, 7.474, 9.495], [0.846, 8.879, 5.249], [1.099, 3.501, 14.801], [8.918, 4.305, 6.238], [0.214, 10.386, 15.594], [3.539, 0.328, 22.687], [10.159, 7.325, 21.223], [6.025, 2.076, 20.923], [9.528, 5.101, 17.978], [6.023, 5.575, 20.93], [3.655, 4.03, 14.703], [0.847, 8.882, 15.361], [10.314, 3.705, 19.156], [3.257, 1.327, 14.309], [3.654, 9.03, 14.268], [0.774, 9.074, 20.931], [0.149, 0.512, 14.124], [0.772, 5.576, 20.937], [2.652, 2.572, 15.69], [9.409, 10.107, 16.523], [2.246, 2.076, 22.315], [3.09, 9.273, 18.674], [8.788, 3.824, 22.692], [8.748, 2.081, 20.728], [9.83, 3.192, 16.81], [7.131, 9.503, 17.966], [3.501, 2.083, 20.731], [5.943, 0.254, 15.134], [10.159, 3.826, 21.22], [3.547, 2.012, 18.702], [1.107, 1.035, 16.416], [0.388, 1.936, 18.18], [5.864, 0.261, 17.132], [6.024, 9.075, 20.928], [6.415, 4.172, 15.445], [2.124, 3.06, 17.749], [3.5, 9.074, 20.735], [3.537, 3.825, 22.69], [8.746, 5.575, 20.735], [2.245, 5.574, 22.32], [5.003, 5.494, 15.014], [5.362, 7.41, 15.547], [0.957, 7.257, 16.652], [2.245, 9.074, 22.318], [9.001, 9.247, 18.273], [8.788, 0.328, 22.682], [8.786, 7.325, 22.693], [7.494, 9.074, 22.316], [7.634, 4.776, 18.041], [10.162, 0.326, 21.215], [6.346, 3.824, 22.741], [3.496, 5.575, 20.733], [7.496, 2.076, 22.312], [3.536, 7.325, 22.688], [4.912, 0.326, 21.217], [6.349, 0.327, 22.741], [1.096, 3.824, 22.747], [3.393, 5.606, 18.548], [7.494, 5.574, 22.318], [4.408, 2.026, 16.884], [4.786, 0.041, 13.547], [1.099, 0.326, 22.741], [1.096, 7.328, 22.751], [6.346, 7.326, 22.744], [1.52, 5.796, 17.997], [4.729, 0.306, 19.001], [4.081, 7.398, 18.989], [4.908, 3.825, 21.216], [8.748, 9.072, 20.733], [4.654, 3.794, 19.094], [9.601, 7.252, 18.076], [0.774, 2.077, 20.928], [4.909, 7.323, 21.217], [9.937, 0.366, 19.07], [6.124, 3.742, 17.401], [4.091, 9.388, 16.863], [2.101, 0.629, 18.849], [7.26, 2.144, 14.731], [9.751, 1.842, 12.684], [2.854, 7.126, 15.976], [1.397, 8.583, 18.042], [6.969, 1.929, 17.143], [3.597, 2.968, 12.778], [1.607, 8.658, 11.363], [1.713, 9.672, 13.236]]}, "structure_after_r2SCAN": {"cell_angstrom": [10.5, 10.5, 28.0], "elements": "Si Si O O Si O O Si O Si Si Si O O O O Si Si O O O O Si O O O O O Si O Si O O O O O Si O Si O Si O O O O O O O O O Si O Si Si Si Si O Si O O O O O Si Si O O O O O O Si O Hf O Hf O O O O O O O O O Hf O Hf Hf O O O O O O Hf Hf O Hf Hf O O O O O O Hf Hf O Hf Hf Hf O O Hf O Hf O O Hf O Hf O O Hf Hf O Hf O O O O O O Hf O O O O Hf O Hf O O Ca Ca O O O Ca O Ca", "tags": "01100001000110100010110101011010010101101011100000010111000111101101010122212111112121121221121211112112222111212221222222221211222111221122111111111111", "positions_angstrom": [[4.136, 7.156, 6.448], [7.407, 9.71, 11.906], [7.729, 2.905, 11.331], [8.192, 3.64, 8.766], [0.783, 10.255, 6.1], [3.46, 0.611, 9.132], [5.888, 6.121, 8.667], [4.127, 6.14, 11.793], [10.328, 5.417, 8.045], [1.398, 2.364, 6.594], [1.23, 7.497, 6.019], [4.02, 8.272, 15.722], [8.012, 8.2, 11.45], [1.045, 3.868, 6.17], [2.903, 2.717, 10.456], [9.166, 0.664, 8.965], [3.33, 0.616, 7.525], [4.938, 7.411, 9.064], [4.972, 6.071, 13.135], [4.761, 0.127, 6.986], [5.745, 1.849, 12.704], [4.577, 5.182, 17.121], [5.347, 4.935, 7.645], [3.237, 0.571, 11.883], [4.253, 4.158, 8.554], [5.998, 9.372, 12.612], [7.31, 9.97, 7.201], [1.336, 6.384, 9.932], [9.018, 7.003, 11.013], [4.71, 5.647, 6.329], [8.606, 3.838, 10.302], [0.608, 2.029, 7.975], [0.932, 1.259, 5.465], [1.032, 0.898, 10.343], [3.703, 7.352, 8.007], [4.368, 4.617, 11.169], [5.804, 9.42, 7.27], [5.497, 2.476, 10.124], [10.166, 3.921, 15.42], [8.168, 1.87, 6.82], [10.429, 1.626, 9.383], [9.794, 10.191, 6.696], [8.383, 0.16, 12.74], [6.899, 0.328, 10.716], [2.536, 6.223, 12.174], [0.265, 6.257, 5.576], [1.03, 7.616, 7.649], [5.348, 8.243, 6.201], [2.071, 10.156, 7.118], [5.714, 8.797, 8.773], [7.937, 3.423, 7.193], [10.017, 2.928, 10.343], [8.584, 0.428, 7.444], [2.675, 1.052, 10.474], [4.265, 3.506, 10.001], [1.364, 7.095, 11.41], [6.418, 3.913, 7.016], [10.377, 4.962, 6.483], [2.784, 7.264, 5.591], [4.507, 7.204, 10.612], [10.319, 6.84, 11.987], [9.105, 3.399, 14.324], [10.156, 5.511, 16.025], [0.256, 6.779, 8.814], [6.488, 1.805, 11.238], [8.558, 5.383, 10.801], [2.973, 2.084, 6.895], [9.484, 7.47, 9.506], [0.846, 8.879, 5.249], [1.127, 3.506, 14.893], [8.918, 4.305, 6.238], [0.243, 10.415, 15.679], [3.539, 0.348, 22.798], [10.159, 7.346, 21.334], [6.025, 2.096, 21.034], [9.565, 5.128, 18.06], [6.022, 5.595, 21.041], [3.678, 4.024, 14.784], [0.885, 8.918, 15.434], [10.32, 3.723, 19.256], [3.283, 1.356, 14.352], [3.679, 9.073, 14.345], [0.774, 9.094, 21.042], [0.174, 0.544, 14.206], [0.771, 5.597, 21.047], [2.68, 2.568, 15.775], [9.438, 10.124, 16.606], [2.246, 2.097, 22.426], [3.113, 9.297, 18.775], [8.787, 3.845, 22.803], [8.748, 2.101, 20.838], [9.851, 3.222, 16.899], [7.153, 9.579, 18.072], [3.501, 2.103, 20.842], [5.959, 0.313, 15.209], [10.158, 3.846, 21.331], [3.558, 2.038, 18.808], [1.13, 1.057, 16.51], [0.405, 1.96, 18.288], [5.864, 0.303, 17.22], [6.024, 9.095, 21.039], [6.414, 4.223, 15.543], [2.144, 3.09, 17.853], [3.499, 9.094, 20.845], [3.537, 3.846, 22.8], [8.745, 5.595, 20.846], [2.245, 5.595, 22.431], [4.984, 5.526, 15.103], [5.381, 7.444, 15.607], [0.977, 7.282, 16.719], [2.244, 9.094, 22.429], [9.016, 9.282, 18.364], [8.787, 0.348, 22.793], [8.786, 7.346, 22.804], [7.494, 9.094, 22.427], [7.661, 4.822, 18.126], [10.162, 0.346, 21.326], [6.346, 3.845, 22.852], [3.496, 5.595, 20.844], [7.496, 2.097, 22.423], [3.536, 7.345, 22.799], [4.912, 0.346, 21.328], [6.348, 0.348, 22.852], [1.096, 3.844, 22.858], [3.396, 5.614, 18.662], [7.494, 5.594, 22.429], [4.399, 2.018, 16.973], [4.823, 0.069, 13.623], [1.099, 0.347, 22.852], [1.096, 7.348, 22.862], [6.346, 7.346, 22.855], [1.54, 5.826, 18.07], [4.745, 0.332, 19.092], [4.077, 7.408, 19.082], [4.908, 3.846, 21.327], [8.748, 9.092, 20.844], [4.685, 3.816, 19.191], [9.628, 7.286, 18.13], [0.774, 2.098, 21.039], [4.908, 7.344, 21.328], [9.947, 0.392, 19.167], [6.144, 3.802, 17.507], [4.109, 9.395, 16.949], [2.119, 0.654, 18.952], [7.258, 2.219, 14.839], [9.772, 1.857, 12.754], [2.866, 7.138, 15.996], [1.442, 8.604, 18.104], [6.957, 1.982, 17.226], [3.591, 3.003, 12.832], [1.66, 8.629, 11.433], [1.729, 9.682, 13.297]]}, "run_times": ["melt and quench of 2 cells with the learned potential PET-MAD, 64 runs (152 atoms): 1,801 to 5,402 s each on 4 vCPUs (AMD EPYC, Intel Xeon).", "r²SCAN relaxation, 128 runs (152 atoms): 85 to 883 s each on 16 vCPUs (AMD EPYC, Intel Xeon).", "HSE06 single point, 4 runs (152 atoms): 352 to 643 s each on 16 vCPUs (AMD EPYC, Intel Xeon)."]}